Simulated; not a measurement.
{"formula": "CaIn2SnO6", "space_group": "R3", "property": "relaxed structure and formation energy", "method": {"name": "r²SCAN", "program": "dft", "known_error": "On oxides and halides in our tests, it missed measured formation enthalpies by 0.07 eV per atom and volumes by 1% on average. Its competing phases and elements may have used any of our builds. Put on one zero, their energies agreed within 0.13 meV per atom in nine of ten, but about one magnetic run in fifty ended in another state."}, "notes": ["A learned potential took the relaxation's first steps, and DFT finished it. No distortion of lower symmetry was looked for, except any that an order of spins or orbitals brings, so the crystal may be unstable against one.", "The values with spin–orbit coupling rest on a further run, with no atom moved. All the others leave it out.", "The hull is built from a list of measured and predicted phases of these elements, in the same method. Most of those were relaxed by a learned potential and then loosely by DFT, which in a few left the potential's cell as it was.", "A label such as In1 counts that element's sites, in the structure's order.", "Our list of phases has no other structure of this formula, so none was compared.", "The gap of an oxide of Zn, Cd, In or tetravalent Sn in r²SCAN is often half the real one."], "values": {"formation_energy_eV_per_atom": -2.14, "energy_above_hull_meV_per_atom": 35, "cohesive_energy_eV_per_atom": 4.86, "band_gap_eV": 2.4, "gap_is_direct": false, "least_direct_gap_eV": 2.51, "density_g_per_cm3": 6.18, "volume_Å3_per_atom": 13.02, "magnetic_order": "none", "formation_energy_with_spin_orbit_eV_per_atom": -2.136, "band_gap_with_spin_orbit_eV": 2.4, "least_direct_gap_with_spin_orbit_eV": 2.51, "dimensions_of_bonding": 3, "is_polar": true, "nearest_neighbours_Å": {"Sn–O": 2.07, "In–O": 2.11, "Ca–O": 2.26}, "neighbours": {"Ca": "6 O (3 at 2.26 and 3 at 2.44 Å) [CaO₆ octahedron, angles 76 to 107°]", "In1": "6 O (3 at 2.11 and 3 at 2.28 Å) [InO₆ octahedron, angles 79 to 104°]", "In2": "6 O (3 at 2.15 and 3 at 2.27 Å) [InO₆ octahedron, angles 73 to 103°]", "Sn": "6 O (3 at 2.07 and 3 at 2.11 Å) [SnO₆ octahedron, angles 80 to 101°]", "O1": "1 Sn at 2.07 Å, 2 In at 2.15 and 2.28 Å and 1 Ca at 2.44 Å", "O2": "1 Sn at 2.11 Å, 2 In at 2.11 and 2.27 Å and 1 Ca at 2.26 Å"}, "shortest_distances_of_other_pairs_Å": {"In–Sn": 3.06, "Ca–In": 3.18, "Ca–Sn": 3.92, "In–In": 3.98}, "lowest_mixture_of_other_formulas": [{"formula": "In2O3", "space_group": "Ia-3", "share_of_atoms": 0.5, "formation_energy_eV_per_atom": -1.851, "structure_is_from": "the Materials Project"}, {"formula": "CaSnO3", "space_group": "Pnma", "share_of_atoms": 0.5, "formation_energy_eV_per_atom": -2.5, "structure_is_from": "the Materials Project"}], "energy_above_that_mixture_meV_per_atom": 35}, "structure": {"cell": {"a": 5.53, "c": 14.744}, "sites": [["Ca", "3a", 0, 0, 0], ["In", "3a", 0, 0, 0.2156], ["In", "3a", 0, 0, 0.7206], ["Sn", "3a", 0, 0, 0.5128], ["O", "9b", 0.0118, 0.3579, 0.7827], ["O", "9b", 0.0635, 0.6897, 0.2755]], "relaxed_in": "r²SCAN", "before_relaxation": {"source": "a calculated one from the Alexandria database", "space_group": "R3", "cell": {"a": 5.602, "c": 14.946}, "sites": [["Ca", "3a", 0, 0, 0], ["In", "3a", 0, 0, 0.2158], ["In", "3a", 0, 0, 0.7207], ["Sn", "3a", 0, 0, 0.5127], ["O", "9b", 0.0126, 0.3591, 0.7821], ["O", "9b", 0.0618, 0.6877, 0.2753]]}}, "notes_on_the_results": {"notes": ["Through its 6 O, Ca shares a face with 1 In, edges with 3 In, and corners with 3 In and 6 Sn. Through its 6 O, In1 shares a face with 1 Ca, edges with 3 Sn, and corners with 3 Ca and 6 In (In–O–In 128 to 137°). Through its 6 O, In2 shares a face with 1 Sn, edges with 3 Ca, and corners with 6 In (In–O–In 128 to 137°) and 3 Sn. Through its 6 O, Sn shares a face with 1 In, edges with 3 In, and corners with 6 Ca and 3 In.", "The formation energy is relative to fcc Ca, tetragonal In, grey Sn and O₂ molecules.", "No moments survive from a start with parallel spins.", "The band gap is indirect, from a point near k = (0.53, −0.25, 0.44) to Γ. The least direct gap lies at Γ. Here k is in the reciprocal axes of the conventional cell."]}, "run_times": {"relaxation_and_ground_state": ["The learned potential PET-MAD, first guess at the structure, which DFT may not use (10 atoms): 11 s on 4 vCPUs (AMD EPYC).", "r²SCAN single point, 3 runs (10 atoms): from 7 s (4×4×4 k-mesh) to 19 s (7×7×7 k-mesh) on 4 vCPUs (AMD EPYC), summing to 39 s.", "r²SCAN relaxation (10 atoms, 4×4×4 k-mesh, 5 steps): 14 s on 4 vCPUs (AMD EPYC).", "r²SCAN single point with band energies, 2 runs (10 atoms, 4×4×4 k-mesh): 9 s (bands at 22 k-points) and 19 s (bands at 89 k-points) on 4 vCPUs (AMD EPYC).", "r²SCAN+SOC single point with band energies (10 atoms, 4×4×4 k-mesh, bands at 9 k-points): 18 s on 4 vCPUs (AMD EPYC).", "Together these used 7.3 vCPU-minutes."]}}